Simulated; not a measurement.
{"formula": "KSrVO4", "space_group": "P2_12_12_1", "property": "orbital make-up of the electronic states", "method": {"name": "r²SCAN, with Löwdin's projections of the states", "program": "our DFT code", "known_error": "In our tests on 61 crystals, our DFT code and VASP agreed within 0.05 eV on a centre and 1 point on a share nine times in ten, but another choice of orbitals often changes a share by 10 to 60% of itself, and typically moves a centre by 0.1 eV, or by 0.3 for an early metal's d and 0.7 for a metal's p."}, "notes": ["Our DFT code projects the states on free atoms' orbitals, made orthogonal by Löwdin's method, and our own script averages over energy, so counts and shares are approximate.", "A shell's centre is the mean energy of the middle 80% of its filled states, over all its element's atoms, and its marks are the means around their 10% and 90% points. Its count includes its share of the bonds, so a formally empty shell has one too.", "What a shell has below the lowest energy that is counted, as in the 2s bands of N, O and F, is left out, so its count can be short.", "Energies are from the valence-band top, and states are counted down to −12 eV, or −17 for K 3p. A shell may have gaps between its marks, so its centre is a mean and needn't be a level. Weight in a distant band can pull a mark far out, and the centre too.", "The shares of the highest filled and the lowest empty state are means over any states that are degenerate with them. Those within 0.3 eV can differ, since a flatter band nearby can outweigh that state.", "The rest of the states lies in shells that aren't named, such as most elements' outer s, or in no orbital, as between the atoms. Most metals' empty p shells aren't projected on, so their neighbours' counts and shares take in part of that weight.", "The empty d shell of Sr is projected on for the shares, and not for the counts.", "The d shell of Sr is wide enough to take in part of the neighbours' states, so its weight in the filled states can be too high.", "The remaining notes are on the crystal's structure and ground state.", "In a chromate or an alkali metal's vanadate, the gap in r²SCAN can be too wide, as four were by 15 to 23% in our tests."], "structure": {"cell": {"a": 5.829, "b": 7.445, "c": 9.942}, "sites": [["K", "4a", 0.0165, 0.0926, 0.4224], ["Sr", "4a", 0.0208, 0.2505, 0.8013], ["V", "4a", 0.0157, 0.5253, 0.4161], ["O", "4a", 0.0066, 0.4299, 0.5732], ["O", "4a", 0.0684, 0.7477, 0.4367], ["O", "4a", 0.2362, 0.9843, 0.1687], ["O", "4a", 0.2439, 0.443, 0.3276]], "relaxed_in": "r²SCAN", "starting_structure": "a measured one from the Crystallography Open Database"}, "values": {"filled_shells": {"K 3p": {"electrons_per_atom": 6.0, "centre_eV": -11.41, "lower_mark_eV": -11.5, "upper_mark_eV": -11.3}, "V 3d": {"electrons_per_atom": 3.0, "centre_eV": -2.71, "lower_mark_eV": -3.1, "upper_mark_eV": -2.3}, "O 2p": {"electrons_per_atom": 5.0, "centre_eV": -1.62, "lower_mark_eV": -2.9, "upper_mark_eV": -0.3}}, "shares_within_0.3_eV_of_the_valence_band_top_percent": {"O 2p": 98, "Sr 4d": 1, "the rest": 1}, "shares_within_0.3_eV_of_the_conduction_band_bottom_percent": {"V 3d": 68, "O 2p": 25, "Sr 4d": 3, "the rest": 4}, "shares_of_the_highest_filled_state_percent": {"O 2p": 99, "the rest": 1}, "shares_of_the_lowest_empty_state_percent": {"V 3d": 69, "O 2p": 22, "Sr 4d": 3, "the rest": 6}}, "ground_state": {"method": "r²SCAN", "program": "our DFT code", "energy_above_hull_meV_per_atom": 0, "magnetic_order": "none"}, "notes_on_the_results": {"notes": ["The highest energy at which K 3p holds most of the states is −11.29 eV, and the next band begins 7.95 eV above that."]}, "run_times": {"this_property": ["Our DFT code, r²SCAN single point with density of states, 2 runs (28 atoms, 60 k-points, 480-point k-mesh for the density of states): 98 s to 2.0 min each on 16 vCPUs (AMD EPYC).", "Of these, the runs added for the analysis of the shells (methods run: r²SCAN) used 26 vCPU-minutes.", "Of these, the runs added for the analysis of the band edges (methods run: r²SCAN) used 33 vCPU-minutes.", "A calculation may also rest on runs that weren't added for it."]}}